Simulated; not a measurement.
{"material": "amorphous Tm₀.₉Ta₀.₁O₁.₆ on GaN", "family": "amorphous insulators on GaN and silicon carbide", "design": {"channel": "GaN", "host": "Tm", "guest": "Ta", "share": 0.1, "nitrogen": 0}, "what": "one periodic stack of amorphous Tm₀.₉Ta₀.₁O₁.₆ and GaN(0001), with two interfaces", "formula": "Ga120Ta4Tm36H18N120O73", "method": "Quenched from the melt with the learned potential PET-MAD, and partly relaxed in r²SCAN (our DFT code) with the channel's inner planes held. The barriers use this stack's line-up, HSE06 edges for the channel, and dielectric-dependent PBE0 edges for the vibrating glass. The channel is two mirrored halves, whose backs are capped with hydrogen and face each other across a gap.", "check_against_measurements": {"summary": "Barriers for holes were compared with 18 photoemission values from three groups, mostly of simple oxides on GaN. A change of insulator within one group's values was 0.63 eV off, against 1.03 eV for predicting no change, but among the metal oxides alone it was hardly better than predicting no change. Barriers for electrons failed the same check (1.6 eV off, no better than no change), and oxynitrides, the interface's own dipole and the other properties are unchecked.", "properties": {"barrier for holes": {"bar": "missed, with an error in a change of 0.63 eV, where 0.5 was allowed and predicting no change gives 1.03", "least_change_taken_as_resolved": "0.65 eV"}}, "failed": {"barrier for electrons": "an error in a change of 1.63 eV, against a bar of 0.50 and 1.60 for predicting no change"}}, "known_limit": "Against 12 measured cases on GaN and SiC, ten of this method's conduction edges were within about 0.8 eV, as often high as low. MgO's was about 3 eV too low, and that of an oxide of Al and Ti 1.5 eV too high. So a change in the barrier for electrons between insulators was no better than predicting none. Where our DFT code holds a lanthanide's 4f shell in the core, it uses pslibrary's PAW files with an added f projector. That projector was set by agreement with VASP, so a repeat in VASP isn't wholly independent.", "caveats": ["The learned potential treated Tm as Lu. DFT has Tm with its 4f shell in the core, so the edges leave out any 4f levels.", "By our own rule, a cell is partly crystallised if its cations' strongest Bragg peak is over half a perfect crystal's. Glassy ones have 0.15 to 0.4 of it, and some lie between.", "The hybrid's gaps of these glasses can miss those of real films by about 2 eV either way. Silica's is 9.9 eV against a measured 8.9 (Afanas'ev and Stesmans, 2000), and MgO's barriers on GaN are 2.3 eV for holes and 0.1 for electrons, against a measured 1.2 and 2.8 (Supardan and colleagues, 2019)."], "quench_ps": 13.8, "partly_crystallised": false, "strongest_bragg_peak_of_the_cations": 0.398, "barriers_ev": {"electrons": 1.348, "holes": 1.302}, "r2scan_gap_at_one_k_point_ev": 1.775, "largest_force_left_ev_angstrom": 0.233, "structure_from_learned_potential": {"lattice_angstrom": [[9.567, 5.524, 0.0], [-9.567, 5.524, 0.0], [0.0, 0.0, 45.024]], "sites_fractional": [["Ga", 0.0011, 0.5061, 0.6216], ["Ga", 0.1693, 0.8364, 0.6235], ["Ga", 0.0016, 0.0042, 0.6224], ["Ga", 0.1678, 0.3353, 0.6217], ["Ga", 0.336, 0.6718, 0.6235], ["Ga", 0.3315, 0.1687, 0.6212], ["Ga", 0.5031, 0.5035, 0.6237], ["Ga", 0.6712, 0.8369, 0.6228], ["Ga", 0.4963, 0.9984, 0.6205], ["Ga", 0.67, 0.342, 0.6212], ["Ga", 0.8348, 0.6694, 0.6249], ["Ga", 0.8247, 0.1665, 0.6227], ["N", 0.1707, 0.6715, 0.6089], ["N", 0.3309, 0.001, 0.608], ["N", 0.1645, 0.1687, 0.6075], ["N", 0.3362, 0.5048, 0.6096], ["N", 0.504, 0.835, 0.6085], ["N", 0.4995, 0.3372, 0.6086], ["N", 0.6691, 0.6686, 0.6094], ["N", 0.8342, 0.0045, 0.609], ["N", 0.6614, 0.1689, 0.6081], ["N", 0.8367, 0.5075, 0.6079], ["N", 0.0016, 0.8352, 0.6097], ["N", 0.9974, 0.3345, 0.6095], ["Ga", 0.1677, 0.6677, 0.5654], ["Ga", 0.3324, 0.9997, 0.5649], ["Ga", 0.166, 0.1665, 0.5647], ["Ga", 0.3343, 0.5009, 0.5657], ["Ga", 0.5007, 0.833, 0.5652], ["Ga", 0.4999, 0.3341, 0.5652], ["Ga", 0.6674, 0.6666, 0.5658], ["Ga", 0.8335, 0.0007, 0.5654], ["Ga", 0.6662, 0.1671, 0.5649], ["Ga", 0.8341, 0.5016, 0.565], ["Ga", 1.0, 0.833, 0.5659], ["Ga", 0.9996, 0.3332, 0.5656], ["N", 0.0, 0.5, 0.5513], ["N", 0.1667, 0.8333, 0.5513], ["N", 0.0, 0.0, 0.5513], ["N", 0.1667, 0.3333, 0.5513], ["N", 0.3333, 0.6667, 0.5513], ["N", 0.3333, 0.1667, 0.5513], ["N", 0.5, 0.5, 0.5513], ["N", 0.6667, 0.8333, 0.5513], ["N", 0.5, 0.0, 0.5513], ["N", 0.6667, 0.3333, 0.5513], ["N", 0.8333, 0.6667, 0.5513], ["N", 0.8333, 0.1667, 0.5513], ["Ga", 0.0, 0.5, 0.5078], ["Ga", 0.1667, 0.8333, 0.5078], ["Ga", 0.0, 0.0, 0.5078], ["Ga", 0.1667, 0.3333, 0.5078], ["Ga", 0.3333, 0.6667, 0.5078], ["Ga", 0.3333, 0.1667, 0.5078], ["Ga", 0.5, 0.5, 0.5078], ["Ga", 0.6667, 0.8333, 0.5078], ["Ga", 0.5, 0.0, 0.5078], ["Ga", 0.6667, 0.3333, 0.5078], ["Ga", 0.8333, 0.6667, 0.5078], ["Ga", 0.8333, 0.1667, 0.5078], ["N", 0.1667, 0.6667, 0.4936], ["N", 0.3333, 1.0, 0.4936], ["N", 0.1667, 0.1667, 0.4936], ["N", 0.3333, 0.5, 0.4936], ["N", 0.5, 0.8333, 0.4936], ["N", 0.5, 0.3333, 0.4936], ["N", 0.6667, 0.6667, 0.4936], ["N", 0.8333, 1.0, 0.4936], ["N", 0.6667, 0.1667, 0.4936], ["N", 0.8333, 0.5, 0.4936], ["N", 0.0, 0.8333, 0.4936], ["N", 1.0, 0.3333, 0.4936], ["Ga", 0.1667, 0.6667, 0.4501], ["Ga", 0.3333, 1.0, 0.4501], ["Ga", 0.1667, 0.1667, 0.4501], ["Ga", 0.3333, 0.5, 0.4501], ["Ga", 0.5, 0.8333, 0.4501], ["Ga", 0.5, 0.3333, 0.4501], ["Ga", 0.6667, 0.6667, 0.4501], ["Ga", 0.8333, 1.0, 0.4501], ["Ga", 0.6667, 0.1667, 0.4501], ["Ga", 0.8333, 0.5, 0.4501], ["Ga", 0.0, 0.8333, 0.4501], ["Ga", 1.0, 0.3333, 0.4501], ["N", 0.0, 0.5, 0.4359], ["N", 0.1667, 0.8333, 0.4359], ["N", 0.0, 0.0, 0.4359], ["N", 0.1667, 0.3333, 0.4359], ["N", 0.3333, 0.6667, 0.4359], ["N", 0.3333, 0.1667, 0.4359], ["N", 0.5, 0.5, 0.4359], ["N", 0.6667, 0.8333, 0.4359], ["N", 0.5, 0.0, 0.4359], ["N", 0.6667, 0.3333, 0.4359], ["N", 0.8333, 0.6667, 0.4359], ["N", 0.8333, 0.1667, 0.4359], ["Ga", 0.0, 0.5, 0.3924], ["Ga", 0.1667, 0.8333, 0.3924], ["Ga", 0.0, 0.0, 0.3924], ["Ga", 0.1667, 0.3333, 0.3924], ["Ga", 0.3333, 0.6667, 0.3924], ["Ga", 0.3333, 0.1667, 0.3924], ["Ga", 0.5, 0.5, 0.3924], ["Ga", 0.6667, 0.8333, 0.3924], ["Ga", 0.5, 0.0, 0.3924], ["Ga", 0.6667, 0.3333, 0.3924], ["Ga", 0.8333, 0.6667, 0.3924], ["Ga", 0.8333, 0.1667, 0.3924], ["N", 0.1667, 0.6667, 0.3782], ["N", 0.3333, 1.0, 0.3782], ["N", 0.1667, 0.1667, 0.3782], ["N", 0.3333, 0.5, 0.3782], ["N", 0.5, 0.8333, 0.3782], ["N", 0.5, 0.3333, 0.3782], ["N", 0.6667, 0.6667, 0.3782], ["N", 0.8333, 1.0, 0.3782], ["N", 0.6667, 0.1667, 0.3782], ["N", 0.8333, 0.5, 0.3782], ["N", 0.0, 0.8333, 0.3782], ["N", 1.0, 0.3333, 0.3782], ["H", 0.3333, 1.0, 0.3556], ["H", 0.1667, 0.1667, 0.3556], ["H", 0.3333, 0.5, 0.3556], ["H", 0.5, 0.8333, 0.3556], ["H", 0.6667, 0.6667, 0.3556], ["H", 0.6667, 0.1667, 0.3556], ["H", 0.8333, 0.5, 0.3556], ["H", 0.0, 0.8333, 0.3556], ["H", 1.0, 0.3333, 0.3556], ["Ga", 0.0075, 0.5023, 0.9996], ["Ga", 0.16, 0.8284, 0.9987], ["Ga", 0.9954, 0.9981, 0.0001], ["Ga", 0.1642, 0.3278, 0.0002], ["Ga", 0.3405, 0.6717, 0.0011], ["Ga", 0.3265, 0.1614, 0.9984], ["Ga", 0.4927, 0.495, 0.0007], ["Ga", 0.6671, 0.8384, 0.0012], ["Ga", 0.4939, 0.9986, 0.0011], ["Ga", 0.6614, 0.3288, 0.999], ["Ga", 0.824, 0.658, 0.9992], ["Ga", 0.8356, 0.176, 0.9998], ["N", 0.1697, 0.6694, 0.0142], ["N", 0.3257, 0.9967, 0.0137], ["N", 0.1633, 0.1626, 0.014], ["N", 0.3277, 0.4959, 0.0147], ["N", 0.5024, 0.8383, 0.0158], ["N", 0.4943, 0.3278, 0.0137], ["N", 0.6614, 0.6653, 0.0138], ["N", 0.8348, 0.0061, 0.0142], ["N", 0.6628, 0.1656, 0.0144], ["N", 0.8335, 0.4957, 0.013], ["N", 0.9922, 0.8285, 0.0131], ["N", 0.0036, 0.3358, 0.0146], ["Ga", 0.1671, 0.6673, 0.0575], ["Ga", 0.3322, 0.9996, 0.0573], ["Ga", 0.1668, 0.1664, 0.0576], ["Ga", 0.3325, 0.4994, 0.0578], ["Ga", 0.5004, 0.8342, 0.0584], ["Ga", 0.4993, 0.3322, 0.0573], ["Ga", 0.6662, 0.6666, 0.0575], ["Ga", 0.834, 0.0015, 0.0576], ["Ga", 0.6663, 0.1667, 0.0576], ["Ga", 0.8334, 0.4992, 0.057], ["Ga", 0.9991, 0.8327, 0.0571], ["Ga", 0.0008, 0.3338, 0.0578], ["N", 0.0, 0.5, 0.0719], ["N", 0.1667, 0.8333, 0.0719], ["N", 0.0, 0.0, 0.0719], ["N", 0.1667, 0.3333, 0.0719], ["N", 0.3333, 0.6667, 0.0719], ["N", 0.3333, 0.1667, 0.0719], ["N", 0.5, 0.5, 0.0719], ["N", 0.6667, 0.8333, 0.0719], ["N", 0.5, 0.0, 0.0719], ["N", 0.6667, 0.3333, 0.0719], ["N", 0.8333, 0.6667, 0.0719], ["N", 0.8333, 0.1667, 0.0719], ["Ga", 0.0, 0.5, 0.1154], ["Ga", 0.1667, 0.8333, 0.1154], ["Ga", 0.0, 0.0, 0.1154], ["Ga", 0.1667, 0.3333, 0.1154], ["Ga", 0.3333, 0.6667, 0.1154], ["Ga", 0.3333, 0.1667, 0.1154], ["Ga", 0.5, 0.5, 0.1154], ["Ga", 0.6667, 0.8333, 0.1154], ["Ga", 0.5, 0.0, 0.1154], ["Ga", 0.6667, 0.3333, 0.1154], ["Ga", 0.8333, 0.6667, 0.1154], ["Ga", 0.8333, 0.1667, 0.1154], ["N", 0.1667, 0.6667, 0.1296], ["N", 0.3333, 1.0, 0.1296], ["N", 0.1667, 0.1667, 0.1296], ["N", 0.3333, 0.5, 0.1296], ["N", 0.5, 0.8333, 0.1296], ["N", 0.5, 0.3333, 0.1296], ["N", 0.6667, 0.6667, 0.1296], ["N", 0.8333, 1.0, 0.1296], ["N", 0.6667, 0.1667, 0.1296], ["N", 0.8333, 0.5, 0.1296], ["N", 0.0, 0.8333, 0.1296], ["N", 1.0, 0.3333, 0.1296], ["Ga", 0.1667, 0.6667, 0.1731], ["Ga", 0.3333, 1.0, 0.1731], ["Ga", 0.1667, 0.1667, 0.1731], ["Ga", 0.3333, 0.5, 0.1731], ["Ga", 0.5, 0.8333, 0.1731], ["Ga", 0.5, 0.3333, 0.1731], ["Ga", 0.6667, 0.6667, 0.1731], ["Ga", 0.8333, 1.0, 0.1731], ["Ga", 0.6667, 0.1667, 0.1731], ["Ga", 0.8333, 0.5, 0.1731], ["Ga", 0.0, 0.8333, 0.1731], ["Ga", 1.0, 0.3333, 0.1731], ["N", 0.0, 0.5, 0.1873], ["N", 0.1667, 0.8333, 0.1873], ["N", 0.0, 0.0, 0.1873], ["N", 0.1667, 0.3333, 0.1873], ["N", 0.3333, 0.6667, 0.1873], ["N", 0.3333, 0.1667, 0.1873], ["N", 0.5, 0.5, 0.1873], ["N", 0.6667, 0.8333, 0.1873], ["N", 0.5, 0.0, 0.1873], ["N", 0.6667, 0.3333, 0.1873], ["N", 0.8333, 0.6667, 0.1873], ["N", 0.8333, 0.1667, 0.1873], ["Ga", 0.0, 0.5, 0.2307], ["Ga", 0.1667, 0.8333, 0.2307], ["Ga", 0.0, 0.0, 0.2307], ["Ga", 0.1667, 0.3333, 0.2307], ["Ga", 0.3333, 0.6667, 0.2307], ["Ga", 0.3333, 0.1667, 0.2307], ["Ga", 0.5, 0.5, 0.2307], ["Ga", 0.6667, 0.8333, 0.2307], ["Ga", 0.5, 0.0, 0.2307], ["Ga", 0.6667, 0.3333, 0.2307], ["Ga", 0.8333, 0.6667, 0.2307], ["Ga", 0.8333, 0.1667, 0.2307], ["N", 0.1667, 0.6667, 0.245], ["N", 0.3333, 1.0, 0.245], ["N", 0.1667, 0.1667, 0.245], ["N", 0.3333, 0.5, 0.245], ["N", 0.5, 0.8333, 0.245], ["N", 0.5, 0.3333, 0.245], ["N", 0.6667, 0.6667, 0.245], ["N", 0.8333, 1.0, 0.245], ["N", 0.6667, 0.1667, 0.245], ["N", 0.8333, 0.5, 0.245], ["N", 0.0, 0.8333, 0.245], ["N", 1.0, 0.3333, 0.245], ["H", 0.3333, 1.0, 0.2676], ["H", 0.1667, 0.1667, 0.2676], ["H", 0.3333, 0.5, 0.2676], ["H", 0.5, 0.8333, 0.2676], ["H", 0.6667, 0.6667, 0.2676], ["H", 0.6667, 0.1667, 0.2676], ["H", 0.8333, 0.5, 0.2676], ["H", 0.0, 0.8333, 0.2676], ["H", 1.0, 0.3333, 0.2676], ["O", 0.4745, 0.9866, 0.6615], ["Tm", 0.0021, 0.8865, 0.8142], ["O", 0.6922, 0.8327, 0.664], ["Tm", 0.3273, 0.3326, 0.6895], ["O", 0.3515, 0.6041, 0.845], ["Tm", 0.722, 0.6844, 0.7631], ["O", 0.7937, 0.7988, 0.9071], ["O", 0.4796, 0.0281, 0.7727], ["O", 0.6516, 0.3325, 0.9577], ["O", 0.0033, 0.4937, 0.846], ["O", 0.6989, 0.7093, 0.7137], ["O", 0.0036, 0.3504, 0.7263], ["Tm", 0.3688, 0.955, 0.8144], ["O", 0.2864, 0.8452, 0.8889], ["O", 0.3035, 0.1642, 0.6608], ["O", 0.9815, 0.1384, 0.9029], ["Tm", 0.8837, 0.1216, 0.8133], ["Tm", 0.6079, 0.1768, 0.684], ["O", 0.641, 0.7462, 0.8567], ["O", 0.7192, 0.4672, 0.8424], ["O", 0.5677, 0.561, 0.7975], ["Tm", 0.1922, 0.539, 0.7456], ["O", 0.3444, 0.6216, 0.7806], ["O", 0.0204, 0.0625, 0.7851], ["O", 0.0745, 0.2952, 0.8296], ["Tm", 0.181, 0.0131, 0.6929], ["O", 0.4294, 0.6458, 0.9079], ["O", 0.5023, 0.8551, 0.7145], ["Tm", 0.3167, 0.9688, 0.9319], ["O", 0.5861, 0.4779, 0.7419], ["O", 0.9288, 0.6317, 0.9036], ["O", 0.1857, 0.7399, 0.821], ["O", 0.1841, 0.1746, 0.7187], ["Tm", 0.8933, 0.5542, 0.8137], ["Tm", 0.989, 0.3315, 0.6799], ["Tm", 0.6667, 0.4922, 0.6967], ["O", 0.4864, 0.0002, 0.9595], ["O", 0.4782, 0.4805, 0.96], ["O", 0.6839, 0.3635, 0.6614], ["Tm", 0.5002, 0.2146, 0.7494], ["O", 0.8394, 0.6726, 0.6664], ["Ta", 0.8472, 0.8719, 0.6921], ["Tm", 0.4418, 0.7933, 0.8765], ["O", 0.1667, 0.4621, 0.8941], ["O", 0.5054, 0.8974, 0.8332], ["O", 0.3791, 0.6788, 0.962], ["O", 0.6831, 0.8631, 0.9603], ["Tm", 0.5922, 0.6694, 0.9366], ["O", 0.567, 0.4956, 0.9004], ["Tm", 0.0889, 0.6911, 0.8696], ["Tm", 0.5079, 0.68, 0.6917], ["Tm", 0.4071, 0.4613, 0.764], ["O", 0.3054, 0.1492, 0.9562], ["O", 0.143, 0.0017, 0.9075], ["Tm", 0.6738, 0.0319, 0.9421], ["O", 0.7127, 0.3609, 0.7795], ["O", 0.944, 0.7257, 0.846], ["O", 0.7988, 0.177, 0.6633], ["Ta", 0.8432, 0.3542, 0.753], ["O", 0.1814, 0.8337, 0.6661], ["O", 0.8354, 0.1783, 0.7694], ["O", 0.1824, 0.3482, 0.7714], ["O", 0.3478, 0.5112, 0.7196], ["Tm", 0.5391, 0.3532, 0.8188], ["O", 0.2839, 0.274, 0.9044], ["O", 0.7947, 0.1432, 0.852], ["O", 0.8487, 0.4832, 0.7216], ["O", 0.3873, 0.2661, 0.781], ["O", 0.62, 0.9774, 0.8962], ["Tm", 0.0239, 0.1678, 0.7457], ["O", 0.833, 0.2089, 0.96], ["Tm", 0.6321, 0.9893, 0.7524], ["O", 0.5071, 0.5095, 0.666], ["O", 0.3597, 0.7051, 0.6645], ["Tm", 0.0024, 0.6592, 0.6933], ["Tm", 0.2188, 0.5179, 0.9393], ["O", 0.2102, 0.032, 0.827], ["Tm", 0.4843, 0.3247, 0.9333], ["O", 0.1599, 0.3088, 0.9567], ["Ta", 0.1199, 0.1508, 0.9298], ["Tm", 0.9751, 0.3182, 0.8746], ["Tm", 0.7503, 0.6305, 0.8747], ["Tm", 0.534, 0.7296, 0.8152], ["O", 0.0042, 0.0059, 0.9577], ["O", 0.0039, 0.4854, 0.7769], ["O", 0.1975, 0.6955, 0.715], ["Tm", 0.178, 0.5336, 0.8167], ["O", 0.993, 0.987, 0.6636], ["O", 0.8982, 0.7114, 0.7842], ["O", 0.8053, 0.6376, 0.9582], ["O", 0.8483, 0.0067, 0.7172], ["O", 0.8035, 0.3158, 0.8986], ["Tm", 0.8474, 0.4499, 0.9362], ["Ta", 0.3493, 0.8472, 0.6924], ["Tm", 0.3654, 0.4706, 0.8791], ["O", 0.1448, 0.8261, 0.9576], ["O", 0.4615, 0.1525, 0.9022], ["Tm", 0.9622, 0.8057, 0.934], ["O", 0.4859, 0.1544, 0.84], ["O", 0.0376, 0.5114, 0.9583], ["Tm", 0.2033, 0.2193, 0.8086], ["O", 0.6723, 0.8468, 0.7768], ["O", 0.6819, 0.1972, 0.7289], ["O", 0.987, 0.8408, 0.7114], ["O", 0.9029, 0.9715, 0.838], ["O", 0.3577, 0.0008, 0.7129], ["Tm", 0.7942, 0.9506, 0.8773], ["O", 0.0093, 0.5144, 0.6626], ["Tm", 0.6304, 0.1616, 0.8739], ["O", 0.4977, 0.279, 0.7044], ["O", 0.1663, 0.3371, 0.6627], ["O", 0.3607, 0.3226, 0.8442], ["Tm", 0.3059, 0.1317, 0.8709]]}, "structure_after_r2scan": {"lattice_angstrom": [[9.567, 5.524, 0.0], [-9.567, 5.524, 0.0], [0.0, 0.0, 45.024]], "sites_fractional": [["Ga", 0.0018, 0.5031, 0.6218], ["Ga", 0.1694, 0.8325, 0.6237], ["Ga", 0.0023, 0.0011, 0.6229], ["Ga", 0.1686, 0.3321, 0.6221], ["Ga", 0.3364, 0.6682, 0.6233], ["Ga", 0.3319, 0.1652, 0.6212], ["Ga", 0.5041, 0.5001, 0.6239], ["Ga", 0.672, 0.834, 0.6233], ["Ga", 0.4962, 0.9949, 0.6208], ["Ga", 0.6707, 0.3391, 0.6215], ["Ga", 0.8351, 0.666, 0.6256], ["Ga", 0.8254, 0.1631, 0.6229], ["N", 0.1714, 0.6687, 0.6088], ["N", 0.3311, 0.9974, 0.608], ["N", 0.1649, 0.1658, 0.6076], ["N", 0.3368, 0.5015, 0.6097], ["N", 0.5047, 0.8321, 0.6086], ["N", 0.5, 0.3341, 0.6086], ["N", 0.6699, 0.666, 0.6096], ["N", 0.8351, 0.0015, 0.6091], ["N", 0.6619, 0.1656, 0.6083], ["N", 0.8374, 0.5051, 0.6081], ["N", 0.002, 0.8323, 0.61], ["N", 0.9982, 0.3315, 0.6096], ["Ga", 0.1677, 0.6675, 0.5655], ["Ga", 0.3324, 0.9993, 0.565], ["Ga", 0.1659, 0.1663, 0.5649], ["Ga", 0.3343, 0.5005, 0.5659], ["Ga", 0.5009, 0.8328, 0.5653], ["Ga", 0.5, 0.3339, 0.5654], ["Ga", 0.6675, 0.6663, 0.566], ["Ga", 0.8337, 0.0003, 0.5656], ["Ga", 0.6661, 0.1667, 0.5651], ["Ga", 0.8341, 0.5016, 0.5652], ["Ga", 0.0, 0.8326, 0.5662], ["Ga", 0.9996, 0.3329, 0.5658], ["N", 0.0, 0.5, 0.5513], ["N", 0.1667, 0.8333, 0.5513], ["N", 0.0, 0.0, 0.5513], ["N", 0.1667, 0.3333, 0.5513], ["N", 0.3333, 0.6667, 0.5513], ["N", 0.3333, 0.1667, 0.5513], ["N", 0.5, 0.5, 0.5513], ["N", 0.6667, 0.8333, 0.5513], ["N", 0.5, 0.0, 0.5513], ["N", 0.6667, 0.3333, 0.5513], ["N", 0.8333, 0.6667, 0.5513], ["N", 0.8333, 0.1667, 0.5513], ["Ga", 0.0, 0.5, 0.5078], ["Ga", 0.1667, 0.8333, 0.5078], ["Ga", 0.0, 0.0, 0.5078], ["Ga", 0.1667, 0.3333, 0.5078], ["Ga", 0.3333, 0.6667, 0.5078], ["Ga", 0.3333, 0.1667, 0.5078], ["Ga", 0.5, 0.5, 0.5078], ["Ga", 0.6667, 0.8333, 0.5078], ["Ga", 0.5, 0.0, 0.5078], ["Ga", 0.6667, 0.3333, 0.5078], ["Ga", 0.8333, 0.6667, 0.5078], ["Ga", 0.8333, 0.1667, 0.5078], ["N", 0.1667, 0.6667, 0.4936], ["N", 0.3333, 1.0, 0.4936], ["N", 0.1667, 0.1667, 0.4936], ["N", 0.3333, 0.5, 0.4936], ["N", 0.5, 0.8333, 0.4936], ["N", 0.5, 0.3333, 0.4936], ["N", 0.6667, 0.6667, 0.4936], ["N", 0.8333, 1.0, 0.4936], ["N", 0.6667, 0.1667, 0.4936], ["N", 0.8333, 0.5, 0.4936], ["N", 0.0, 0.8333, 0.4936], ["N", 1.0, 0.3333, 0.4936], ["Ga", 0.1667, 0.6667, 0.4501], ["Ga", 0.3333, 1.0, 0.4501], ["Ga", 0.1667, 0.1667, 0.4501], ["Ga", 0.3333, 0.5, 0.4501], ["Ga", 0.5, 0.8333, 0.4501], ["Ga", 0.5, 0.3333, 0.4501], ["Ga", 0.6667, 0.6667, 0.4501], ["Ga", 0.8333, 1.0, 0.4501], ["Ga", 0.6667, 0.1667, 0.4501], ["Ga", 0.8333, 0.5, 0.4501], ["Ga", 0.0, 0.8333, 0.4501], ["Ga", 1.0, 0.3333, 0.4501], ["N", 0.0, 0.5, 0.4359], ["N", 0.1667, 0.8333, 0.4359], ["N", 0.0, 0.0, 0.4359], ["N", 0.1667, 0.3333, 0.4359], ["N", 0.3333, 0.6667, 0.4359], ["N", 0.3333, 0.1667, 0.4359], ["N", 0.5, 0.5, 0.4359], ["N", 0.6667, 0.8333, 0.4359], ["N", 0.5, 0.0, 0.4359], ["N", 0.6667, 0.3333, 0.4359], ["N", 0.8333, 0.6667, 0.4359], ["N", 0.8333, 0.1667, 0.4359], ["Ga", 0.0, 0.5, 0.3924], ["Ga", 0.1667, 0.8333, 0.3924], ["Ga", 0.0, 0.0, 0.3924], ["Ga", 0.1667, 0.3333, 0.3924], ["Ga", 0.3333, 0.6667, 0.3924], ["Ga", 0.3333, 0.1667, 0.3924], ["Ga", 0.5, 0.5, 0.3924], ["Ga", 0.6667, 0.8333, 0.3924], ["Ga", 0.5, 0.0, 0.3924], ["Ga", 0.6667, 0.3333, 0.3924], ["Ga", 0.8333, 0.6667, 0.3924], ["Ga", 0.8333, 0.1667, 0.3924], ["N", 0.1667, 0.6667, 0.3782], ["N", 0.3333, 1.0, 0.3782], ["N", 0.1667, 0.1667, 0.3782], ["N", 0.3333, 0.5, 0.3782], ["N", 0.5, 0.8333, 0.3782], ["N", 0.5, 0.3333, 0.3782], ["N", 0.6667, 0.6667, 0.3782], ["N", 0.8333, 1.0, 0.3782], ["N", 0.6667, 0.1667, 0.3782], ["N", 0.8333, 0.5, 0.3782], ["N", 0.0, 0.8333, 0.3782], ["N", 1.0, 0.3333, 0.3782], ["H", 0.3333, 1.0, 0.3556], ["H", 0.1667, 0.1667, 0.3556], ["H", 0.3333, 0.5, 0.3556], ["H", 0.5, 0.8333, 0.3556], ["H", 0.6667, 0.6667, 0.3556], ["H", 0.6667, 0.1667, 0.3556], ["H", 0.8333, 0.5, 0.3556], ["H", 0.0, 0.8333, 0.3556], ["H", 1.0, 0.3333, 0.3556], ["Ga", 0.0113, 0.5038, 0.001], ["Ga", 0.1637, 0.8296, 0.0007], ["Ga", 0.9991, 0.9975, 0.9997], ["Ga", 0.1652, 0.3266, 0.9995], ["Ga", 0.3378, 0.6775, 0.9995], ["Ga", 0.33, 0.1612, 0.9987], ["Ga", 0.4959, 0.4952, 0.0002], ["Ga", 0.668, 0.8368, 0.0004], ["Ga", 0.502, 0.0026, 0.0011], ["Ga", 0.6712, 0.3345, 0.9991], ["Ga", 0.8277, 0.6635, 0.0005], ["Ga", 0.8401, 0.1764, 0.0008], ["N", 0.1707, 0.6706, 0.0158], ["N", 0.3322, 0.9985, 0.014], ["N", 0.1667, 0.1632, 0.0139], ["N", 0.3298, 0.4996, 0.0127], ["N", 0.5043, 0.8383, 0.0152], ["N", 0.4993, 0.3285, 0.0133], ["N", 0.6615, 0.6655, 0.0144], ["N", 0.8368, 0.0043, 0.0137], ["N", 0.6692, 0.1694, 0.0148], ["N", 0.8382, 0.5007, 0.0137], ["N", 0.9965, 0.8314, 0.0143], ["N", 0.007, 0.3353, 0.0154], ["Ga", 0.1674, 0.6673, 0.0581], ["Ga", 0.3332, 1.0, 0.0574], ["Ga", 0.1668, 0.1664, 0.0574], ["Ga", 0.3323, 0.5001, 0.0567], ["Ga", 0.5004, 0.8338, 0.0579], ["Ga", 0.5, 0.3322, 0.057], ["Ga", 0.6657, 0.6666, 0.0576], ["Ga", 0.8339, 0.0007, 0.0573], ["Ga", 0.6669, 0.1672, 0.0576], ["Ga", 0.8341, 0.5, 0.0572], ["Ga", 0.9995, 0.8331, 0.0575], ["Ga", 0.0012, 0.3336, 0.058], ["N", 0.0, 0.5, 0.0719], ["N", 0.1667, 0.8333, 0.0719], ["N", 0.0, 0.0, 0.0719], ["N", 0.1667, 0.3333, 0.0719], ["N", 0.3333, 0.6667, 0.0719], ["N", 0.3333, 0.1667, 0.0719], ["N", 0.5, 0.5, 0.0719], ["N", 0.6667, 0.8333, 0.0719], ["N", 0.5, 0.0, 0.0719], ["N", 0.6667, 0.3333, 0.0719], ["N", 0.8333, 0.6667, 0.0719], ["N", 0.8333, 0.1667, 0.0719], ["Ga", 0.0, 0.5, 0.1154], ["Ga", 0.1667, 0.8333, 0.1154], ["Ga", 0.0, 0.0, 0.1154], ["Ga", 0.1667, 0.3333, 0.1154], ["Ga", 0.3333, 0.6667, 0.1154], ["Ga", 0.3333, 0.1667, 0.1154], ["Ga", 0.5, 0.5, 0.1154], ["Ga", 0.6667, 0.8333, 0.1154], ["Ga", 0.5, 0.0, 0.1154], ["Ga", 0.6667, 0.3333, 0.1154], ["Ga", 0.8333, 0.6667, 0.1154], ["Ga", 0.8333, 0.1667, 0.1154], ["N", 0.1667, 0.6667, 0.1296], ["N", 0.3333, 1.0, 0.1296], ["N", 0.1667, 0.1667, 0.1296], ["N", 0.3333, 0.5, 0.1296], ["N", 0.5, 0.8333, 0.1296], ["N", 0.5, 0.3333, 0.1296], ["N", 0.6667, 0.6667, 0.1296], ["N", 0.8333, 1.0, 0.1296], ["N", 0.6667, 0.1667, 0.1296], ["N", 0.8333, 0.5, 0.1296], ["N", 0.0, 0.8333, 0.1296], ["N", 1.0, 0.3333, 0.1296], ["Ga", 0.1667, 0.6667, 0.1731], ["Ga", 0.3333, 1.0, 0.1731], ["Ga", 0.1667, 0.1667, 0.1731], ["Ga", 0.3333, 0.5, 0.1731], ["Ga", 0.5, 0.8333, 0.1731], ["Ga", 0.5, 0.3333, 0.1731], ["Ga", 0.6667, 0.6667, 0.1731], ["Ga", 0.8333, 1.0, 0.1731], ["Ga", 0.6667, 0.1667, 0.1731], ["Ga", 0.8333, 0.5, 0.1731], ["Ga", 0.0, 0.8333, 0.1731], ["Ga", 1.0, 0.3333, 0.1731], ["N", 0.0, 0.5, 0.1873], ["N", 0.1667, 0.8333, 0.1873], ["N", 0.0, 0.0, 0.1873], ["N", 0.1667, 0.3333, 0.1873], ["N", 0.3333, 0.6667, 0.1873], ["N", 0.3333, 0.1667, 0.1873], ["N", 0.5, 0.5, 0.1873], ["N", 0.6667, 0.8333, 0.1873], ["N", 0.5, 0.0, 0.1873], ["N", 0.6667, 0.3333, 0.1873], ["N", 0.8333, 0.6667, 0.1873], ["N", 0.8333, 0.1667, 0.1873], ["Ga", 0.0, 0.5, 0.2307], ["Ga", 0.1667, 0.8333, 0.2307], ["Ga", 0.0, 0.0, 0.2307], ["Ga", 0.1667, 0.3333, 0.2307], ["Ga", 0.3333, 0.6667, 0.2307], ["Ga", 0.3333, 0.1667, 0.2307], ["Ga", 0.5, 0.5, 0.2307], ["Ga", 0.6667, 0.8333, 0.2307], ["Ga", 0.5, 0.0, 0.2307], ["Ga", 0.6667, 0.3333, 0.2307], ["Ga", 0.8333, 0.6667, 0.2307], ["Ga", 0.8333, 0.1667, 0.2307], ["N", 0.1667, 0.6667, 0.245], ["N", 0.3333, 1.0, 0.245], ["N", 0.1667, 0.1667, 0.245], ["N", 0.3333, 0.5, 0.245], ["N", 0.5, 0.8333, 0.245], ["N", 0.5, 0.3333, 0.245], ["N", 0.6667, 0.6667, 0.245], ["N", 0.8333, 1.0, 0.245], ["N", 0.6667, 0.1667, 0.245], ["N", 0.8333, 0.5, 0.245], ["N", 0.0, 0.8333, 0.245], ["N", 1.0, 0.3333, 0.245], ["H", 0.3333, 1.0, 0.2676], ["H", 0.1667, 0.1667, 0.2676], ["H", 0.3333, 0.5, 0.2676], ["H", 0.5, 0.8333, 0.2676], ["H", 0.6667, 0.6667, 0.2676], ["H", 0.6667, 0.1667, 0.2676], ["H", 0.8333, 0.5, 0.2676], ["H", 0.0, 0.8333, 0.2676], ["H", 1.0, 0.3333, 0.2676], ["O", 0.4749, 0.9801, 0.6618], ["Tm", 0.0125, 0.8576, 0.8155], ["O", 0.6933, 0.8282, 0.6643], ["Tm", 0.3313, 0.3242, 0.6893], ["O", 0.3459, 0.5712, 0.8464], ["Tm", 0.7366, 0.681, 0.7643], ["O", 0.8122, 0.7834, 0.9058], ["O", 0.4844, 0.0007, 0.7732], ["O", 0.6821, 0.347, 0.9579], ["O", 0.004, 0.453, 0.8437], ["O", 0.6991, 0.7063, 0.7143], ["O", 0.0166, 0.3369, 0.7268], ["Tm", 0.3689, 0.9219, 0.8149], ["O", 0.2857, 0.8101, 0.892], ["O", 0.3057, 0.1553, 0.6608], ["O", 0.996, 0.118, 0.9021], ["Tm", 0.8767, 0.0738, 0.8114], ["Tm", 0.6142, 0.1701, 0.6838], ["O", 0.6188, 0.6931, 0.8605], ["O", 0.7282, 0.4458, 0.8422], ["O", 0.5798, 0.552, 0.7976], ["Tm", 0.2038, 0.5312, 0.7457], ["O", 0.3592, 0.6083, 0.7808], ["O", 0.0307, 0.0397, 0.7855], ["O", 0.0764, 0.2526, 0.8311], ["Tm", 0.1799, 0.0026, 0.6923], ["O", 0.4209, 0.601, 0.9097], ["O", 0.5001, 0.8427, 0.7145], ["Tm", 0.3271, 0.9404, 0.933], ["O", 0.6074, 0.4816, 0.7427], ["O", 0.9293, 0.6031, 0.9057], ["O", 0.1933, 0.7069, 0.8204], ["O", 0.1955, 0.1656, 0.7196], ["Tm", 0.9074, 0.5318, 0.8134], ["Tm", 0.9916, 0.3271, 0.6805], ["Tm", 0.6709, 0.484, 0.6978], ["O", 0.5104, 0.018, 0.9599], ["O", 0.4869, 0.4767, 0.9595], ["O", 0.6874, 0.3572, 0.6614], ["Tm", 0.4815, 0.1681, 0.7472], ["O", 0.841, 0.6678, 0.6672], ["Ta", 0.8479, 0.8641, 0.6925], ["Tm", 0.4371, 0.7555, 0.8789], ["O", 0.1021, 0.4707, 0.9004], ["O", 0.5097, 0.8772, 0.8374], ["O", 0.3472, 0.7033, 0.9597], ["O", 0.6746, 0.8546, 0.9594], ["Tm", 0.6248, 0.6635, 0.936], ["O", 0.5965, 0.4806, 0.9023], ["Tm", 0.0924, 0.6375, 0.8738], ["Tm", 0.5103, 0.6713, 0.6916], ["Tm", 0.4213, 0.447, 0.764], ["O", 0.3135, 0.1444, 0.9566], ["O", 0.163, 0.9906, 0.9091], ["Tm", 0.6901, 0.0374, 0.9399], ["O", 0.7272, 0.3448, 0.7807], ["O", 0.9623, 0.6967, 0.8472], ["O", 0.8019, 0.1695, 0.6636], ["Ta", 0.8492, 0.3374, 0.7526], ["O", 0.1817, 0.8251, 0.6664], ["O", 0.8438, 0.1635, 0.7692], ["O", 0.1921, 0.3372, 0.774], ["O", 0.3568, 0.5002, 0.7199], ["Tm", 0.5569, 0.3241, 0.8167], ["O", 0.3008, 0.2706, 0.9033], ["O", 0.8011, 0.107, 0.8513], ["O", 0.8543, 0.4636, 0.72], ["O", 0.3975, 0.2474, 0.7796], ["O", 0.6195, 0.9351, 0.8968], ["Tm", 0.0356, 0.1584, 0.7469], ["O", 0.848, 0.2099, 0.9608], ["Tm", 0.6438, 0.9746, 0.7514], ["O", 0.5103, 0.5021, 0.666], ["O", 0.3597, 0.6965, 0.6645], ["Tm", 0.0043, 0.6501, 0.6938], ["Tm", 0.2329, 0.5123, 0.9387], ["O", 0.2186, 0.0099, 0.8284], ["Tm", 0.5005, 0.3109, 0.9343], ["O", 0.1662, 0.2969, 0.9565], ["Ta", 0.1385, 0.14, 0.9303], ["Tm", 0.9815, 0.2841, 0.8738], ["Tm", 0.7732, 0.6106, 0.8745], ["Tm", 0.5371, 0.7096, 0.8164], ["O", 0.014, 0.9979, 0.9577], ["O", 0.0126, 0.4689, 0.7757], ["O", 0.1991, 0.6852, 0.715], ["Tm", 0.1806, 0.495, 0.8154], ["O", 0.9954, 0.9832, 0.6641], ["O", 0.9084, 0.6914, 0.7845], ["O", 0.8048, 0.6678, 0.9604], ["O", 0.851, 0.9968, 0.7187], ["O", 0.7937, 0.2406, 0.9008], ["Tm", 0.8735, 0.4034, 0.934], ["Ta", 0.3494, 0.8362, 0.6921], ["Tm", 0.4259, 0.4663, 0.876], ["O", 0.1517, 0.8246, 0.9602], ["O", 0.4716, 0.1286, 0.9026], ["Tm", 0.9773, 0.791, 0.9335], ["O", 0.4916, 0.1272, 0.839], ["O", 0.0489, 0.5019, 0.9615], ["Tm", 0.2151, 0.1968, 0.809], ["O", 0.69, 0.8496, 0.7809], ["O", 0.6806, 0.1781, 0.7293], ["O", 0.9879, 0.8322, 0.712], ["O", 0.8762, 0.9097, 0.8359], ["O", 0.354, 0.9887, 0.7138], ["Tm", 0.7975, 0.9247, 0.8771], ["O", 0.0136, 0.5106, 0.6625], ["Tm", 0.6252, 0.1097, 0.8714], ["O", 0.5016, 0.272, 0.7051], ["O", 0.1683, 0.3303, 0.6631], ["O", 0.3808, 0.3022, 0.8429], ["Tm", 0.3174, 0.1141, 0.8719]]}, "definitions": "The barrier for holes is the channel's valence edge less the insulator's, and that for electrons is the insulator's conduction edge less the channel's. By our own rule, the glass's valence edge passes over one filled level for every 20 anions, which in oxides usually puts it 0.2 to 0.7 eV under the highest, and with nitrogen can put it further. Its conduction edge passes over up to as many empty levels that are spread over fewer than ten atoms.", "run_times": ["r²SCAN and HSE06 on the channel's crystal in our DFT code (4 atoms): 11 s on 16 vCPUs (Intel Xeon).", "melt, quench and vibrations of the glass with PET-MAD, 6 runs (99 atoms): 2,076 to 2,192 s each on 4 vCPUs (AMD EPYC).", "r²SCAN relaxation of the glass in our DFT code, 6 runs (99 atoms): 139 to 626 s each on 16 vCPUs (Intel Xeon).", "levels of the glass in our DFT code, once with HSE06 and twice with dielectric-dependent PBE0, 6 runs (99 atoms): 319 to 425 s each on 16 vCPUs (Intel Xeon).", "melt and quench of the insulator on the channel with PET-MAD, 10 runs (281 atoms): 775 to 2,144 s each on 16 vCPUs (AMD EPYC, Intel Xeon).", "r²SCAN relaxation of the stack in our DFT code, 10 runs (371 atoms): 350 to 1,173 s each on 16 vCPUs (AMD EPYC, Intel Xeon)."]}